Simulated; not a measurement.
{"formula": "YPdSb", "space_group": "F-43m", "property": "point defect", "of": {"defect": "interstitial H"}, "method": {"name": "r²SCAN supercell at one k-point, searched from several starting structures in PBEsol, corrected for its size, and set against HSE06's band edges", "program": "VASP 6.6.1, with our DFT code for the band edges and the permittivity, and pydefect 0.10.1 for the correction", "known_error": "Hydrogen's levels were 0.07 eV from measured ones on average in eight semiconductors; formation energies were 0.5 eV off for Schottky and Frenkel pairs, nearly all in halides, and a like calculation of neutral oxygen vacancies was 0.8 eV off."}, "notes": ["Charges from +1 to −1 were calculated, in a supercell of 48 atoms whose images lie 11.4 Å apart. There, at one mean-value k-point, away from Γ, VASP relaxed eleven defect structures with PBEsol, and then, with r²SCAN, the best at each charge that the defect held. A relaxation stops, often at its first step in the second functional, once it is predicted to gain under 4 meV more in the first or 8 meV in the second, and that gain is counted. One that runs out of steps may have up to 50 meV left. The size correction (after Kumagai and Oba) uses a static permittivity of 18.0.", "This method can miss carriers that trap themselves on low-spin Co in its oxides, so it may miss one on Pd here, and a shallow level may in truth be deep.", "H₂ is taken as no richer than at 1000 K and 1 bar, and all else is at 0 K.", "Only its likeliest places were calculated, so a lower one may have been missed. Only the nearest neighbours are listed, so longer bonds may be left out."], "caution": "The crystal's structure or ground state is in some doubt; see the notes after the results.", "structure": {"cell": {"a": 6.575}, "sites": [["Y", "4a", 0, 0, 0], ["Pd", "4c", 0.25, 0.25, 0.25], ["Sb", "4b", 0.5, 0.5, 0.5]], "relaxed_in": "r²SCAN", "starting_structure": "a calculated one from the Materials Project"}, "values": {"host_band_gap_eV": 0.43, "stable_charges": [0, -1], "transition_levels": [{"charges": "0/-1", "above_valence_band_eV": 0.01, "below_conduction_band_eV": 0.42, "kind": "shallow acceptor"}], "formation_energy_with_fermi_level_at_valence_band_top_eV": {"+1": 1.77, "0": 1.75, "-1": 1.76}, "formation_energy_with_fermi_level_in_mid_gap_eV": 1.54, "growth_for_these_energies": {"favours_the_defect": "most", "chemical_potentials_from_elements_at_0_K_eV": {"H": -0.71}, "in_equilibrium_with": ["H₂ gas at 1000 K and 1 bar"]}}, "ground_state": {"method": "r²SCAN", "program": "our DFT code", "energy_above_hull_meV_per_atom": 0, "magnetic_order": "none"}, "notes_on_the_results": {"notes": ["Aligned by the mean electrostatic potential, HSE06's valence-band top lies 0.12 eV below r²SCAN's, and its conduction-band bottom 0.01 eV above r²SCAN's, whose gap is 0.30 eV with the supercell's settings. These values leave out spin–orbit coupling, which narrows the ground state's gap by 0.08 eV. Unless it is said below, a deep level stays put while those edges move, so its depth changes by that edge's shift.", "The level (0/−1) is shallow: no deeper state of its hole was found by a search that began in PBEsol, and a hydrogen-like model with a calculated band mass of 0.33 free-electron masses binds it by roughly 0.014 eV. No positive state was found to be stable in the gap (though +1 misses by only 0.02 eV).", "At a charge of −1, it has 4 Y at 2.62 to 2.69 Å and 4 Sb at 2.91 to 2.95 Å.", "At a charge of +1 it or the atoms near it can rearrange, but the best such structure that was found misses being stable by 0.02 eV where it comes nearest: it has 1 Pd at 1.66 Å.", "The remaining notes are on the crystal's structure and ground state.", "Without spin–orbit coupling, a narrow gap in r²SCAN of a compound of Sb, Te, Hg or Tl can be too wide as well as too narrow."]}, "run_times": {"this_property": ["Our DFT code, r²SCAN single point (3 atoms, 5×5×5 k-mesh): 2 s on 4 vCPUs (AMD EPYC 9R45).", "Our DFT code, HSE06 single point with band energies (3 atoms, 6×6×6 k-mesh, bands at 1 k-point): 12 s on 16 vCPUs (AMD EPYC).", "Our DFT code, r²SCAN single point with band energies (3 atoms, 7×7×7 k-mesh, bands at 4 k-points): 3 s on 4 vCPUs (AMD EPYC).", "Our DFT code, r²SCAN DFPT Γ-point phonons, permittivity and Born charges with their ground state (3 atoms, 7×7×7 k-mesh, further k-points of its own for the field's response): 26 s on 4 vCPUs (AMD EPYC).", "pydefect, finite-size charge corrections, 11 runs: 2 to 4 s each on 4 vCPUs, summing to 30 s.", "Its runs, timed or not, include those on the perfect crystal, and any on an element, but not those behind its hull of competing phases."]}}